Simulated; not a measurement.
{"formula": "W2MoTe6", "space_group": "P-6m2", "property": "second-order optical susceptibility", "method": {"name": "r²SCAN perturbation theory to third order, for the electrons at low frequency with the ions held, on the structure from r²SCAN+rVV10", "program": "The DFT code, with our own scripts for the figures over directions", "known_error": "In our tests on CdTe, ZnGeP₂, GaAs and ZnO, whose gaps in r²SCAN are under 1.5 eV, the largest entries were 1.2, 1.2, 1.35 and 3.2 times those measured with infrared light (ZnO's by Zu et al., arXiv:2304.14532), and a smaller entry was far rougher."}, "notes": ["The response has local fields but no excitons, and keeps r²SCAN's own gap, which is about 1.0 eV on its k-mesh, though a mesh can miss the band edges.", "d is half of χ⁽²⁾, in Voigt's notation with x along a and z along c. Symmetry, and Kleinman's at low frequency, gives the entries that aren't listed, and all change sign in the inverted crystal.", "A powder's d is Kurtz and Perry's root mean square over orientations, which ignores phase matching. The largest d is a size, without its sign.", "Miller's ratio is the powder's d over the cube of the mean linear susceptibility.", "A direction in square brackets is a lattice vector's.", "The values leave out spin–orbit coupling.", "The remaining notes are on the crystal's structure and ground state.", "Without spin–orbit coupling, a narrow gap in r²SCAN+rVV10 of a compound of Sb, Te, Hg or Tl can be too wide as well as too narrow.", "With spin–orbit coupling a gap in r²SCAN+rVV10 is usually too narrow, so it needn't be nearer the real one than the gap without."], "caution": "Some of these results are doubtful; see the notes after them.", "values": {"powder_d_pm_per_V": 14.8, "largest_d_with_pump_and_harmonic_polarised_alike_pm_per_V": 21.5, "light_polarised_for_that_d": "along [1 −1 0]", "d_pm_per_V": {"d22": -21.5}, "refractive_indices_for_light_polarised": {"across c": 4.167, "along c": 2.608}, "miller_ratio_pm_per_V": 0.007}, "structure": {"cell": {"a": 3.539, "c": 22.045}, "sites": [["W", "2g", 0, 0, 0.3221], ["Mo", "1c", "1/3", "2/3", 0], ["Te", "2g", 0, 0, 0.0815], ["Te", "2h", "1/3", "2/3", 0.2404], ["Te", "2h", "1/3", "2/3", 0.4037]], "relaxed_in": "r²SCAN+rVV10", "starting_structure": "a calculated one from the Alexandria database"}, "ground_state": {"method": "r²SCAN+rVV10", "program": "dft", "energy_above_hull_meV_per_atom": 32, "magnetic_order": "none"}, "notes_on_the_results": {"notes": ["The k-points, the basis and the real-space grids leave an error of up to about 6% of the largest entry of χ⁽²⁾. That is the program's own bound, whose part from the k-points was 2 to 25 times the true error in our tests.", "The remaining notes are on the crystal's structure and ground state.", "In a separate calculation of its elastic constants at 0 K, a strain lowered the structure's energy, so it came out mechanically unstable. These values are for it undistorted."]}, "run_times": {"this_property": ["r²SCAN DFPT Raman tensors and χ⁽²⁾ with their ground state, 2 runs (9 atoms): 19 min (49 k-points, 288-point k-mesh for the field's response in a reduced basis) and 1.8 h (162 k-points, 1,600-point k-mesh for the field's response in a reduced basis) on 16 vCPUs (AMD EPYC)."]}}